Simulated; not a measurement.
{"formula": "CsBiS2", "space_group": "P2_1/c", "property": "refractive index and optical absorption", "method": {"name": "r²SCAN+rVV10 by independent particles, moved to HSE06's gap, without excitons, local fields, phonons or spin–orbit coupling", "program": "dft", "known_error": "In our tests on 54 crystals with direct gaps over 1.2 eV, it missed the refractive index measured below the gap by 3% on average, while Abbe numbers were about a quarter too high, and absorption near the edge was often only half the measured."}, "notes": ["If p, d or f levels of Bi form a band edge, spin–orbit coupling mixes them, which can brighten a weak or forbidden transition, though not one that parity forbids, and can shrink the spread between polarisations.", "The onsets share the error of HSE06's gap. In our tests on 56 compounds of Tl, Pb or Bi, HSE06 without spin–orbit coupling missed the measured gap by 0.5 eV on average, and was usually too wide.", "Coordinates of k are in the reciprocal axes of the conventional cell.", "The remaining notes are on the crystal's structure and ground state.", "Without spin–orbit coupling, the gap in r²SCAN+rVV10 of a compound of Pb, Bi or Po can be far wider than the real one, as it is in PbTe and Bi₂Te₃.", "With spin–orbit coupling a gap in r²SCAN+rVV10 is usually too narrow, so it needn't be nearer the real one than the gap without."], "caution": "Some of these results are doubtful; see the notes after them.", "structure": {"cell": {"a": 7.756, "b": 9.572, "c": 7.315, "beta": 101.67}, "sites": [["Cs", "4e", 0.1327, 0.0668, 0.285], ["Bi", "4e", 0.4174, 0.6657, 0.3543], ["S", "4e", 0.1903, 0.7477, 0.5376], ["S", "4e", 0.3228, 0.0888, 0.8024]], "relaxed_in": "r²SCAN+rVV10", "starting_structure": "a calculated one from the Materials Project"}, "values": {"refractive_index_at_long_wavelengths": 2.42, "electronic_permittivity": 5.87, "refractive_index_at_589_nm": 2.65, "refractive_index_at_589_nm_by_polarisation": {"at 16° from a": 2.45, "along b": 2.69, "at 27° from c": 2.79}, "birefringence_at_long_wavelengths": 0.24, "birefringence_at_589_nm": 0.333, "abbe_number": null, "onset_of_direct_absorption_at_1_per_μm_eV": 2.63, "onset_above_band_gap_eV": 0.28, "onset_of_direct_absorption_at_10_per_μm_eV": 3.04, "direct_absorption_at_589_nm_per_μm": 0, "efficiency_of_an_ideal_solar_cell_0.5_μm_thick_by_direct_absorption_percent": 9.2}, "ground_state": {"method": "r²SCAN+rVV10", "program": "dft", "energy_above_hull_meV_per_atom": 30, "magnetic_order": "none"}, "notes_on_the_results": {"notes": ["Every transition is moved up by 0.41 eV, which makes the least direct gap 2.53 eV, as in HSE06. The band gap in HSE06 is 2.34 eV, and without phonons nothing is absorbed between the two.", "The transition across r²SCAN+rVV10's least direct gap, at the zone-boundary point k = (0.5, 0, 0), is forbidden or nearly so: its Kane energy 2|p|²/m is under 0.01 eV. The first transition at that point whose mean Kane energy is 1 eV or more lies 0.34 eV higher.", "Some polarisation reaches 1 per μm at 2.58 eV, and at 2.76 eV all of them do, a spread of 0.18 eV. The first polarisation lies along b and the last at 26° from c, 90° apart.", "Up to 10 eV, the mean ε₂, smoothed by 0.1 eV, has peaks of 9.8 at 4.5 eV and 6.4 at 6.4 eV.", "The mean index rises by 0.2694 from 656 to 486 nm, for an Abbe number of 6.1, which doesn't count, since the crystal absorbs at or near those wavelengths.", "Sunlight (AM1.5G) offers 8.3 mA/cm² above the band gap of 2.34 eV, of which a film 500 nm thick on a mirror, with no reflection at its front, absorbs 4.9 by direct transitions. With only the radiative loss of a perfect absorber with that gap, a film's efficiency would be 9.2%.", "Spin–orbit coupling, which is left out, narrows the least direct gap by 0.25 eV, and may move the onsets by as much.", "The remaining notes are on the crystal's structure and ground state.", "The crystal lies 30 meV per atom above another structure of this formula, one built by analogy with a form of RbBiS₂, in space group R-3m."]}, "run_times": {"this_property": ["HSE06 single point with band energies (16 atoms, 20 k-points, bands at 7 k-points): 32 s on 32 vCPUs (Intel Xeon).", "r²SCAN+rVV10 single point with independent-particle optics, 2 runs (16 atoms, 36 k-points): 39 s (1 k-point for the optics, 32 empty bands) and 12 min (92 empty bands, k·p interpolation between the k-points) on 4 vCPUs (AMD EPYC).", "Together these used 68 vCPU-minutes."]}}